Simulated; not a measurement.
{"material": "amorphous Sn₀.₇Al₀.₃O₁.₈₅ on Si", "family": "amorphous insulators on silicon, germanium and other cubic channels", "design": {"channel": "Si", "host": "Sn", "guest": "Al", "share": 0.3, "nitrogen": 0}, "what": "one cell of amorphous Sn₀.₇Al₀.₃O₁.₈₅", "formula": "Al12Sn28O74", "method": "Quenched from the melt with the learned potential PET-MAD, which also gave the vibrations, and relaxed with its cell in r²SCAN (our DFT code). The gap with vibrations is from one snapshot, so its difference from the gap at rest is noisy. A gap is at Γ. It passes over one filled level for every 20 anions, and up to as many empty ones that are spread over fewer than ten atoms. The optical permittivity is from r²SCAN in VASP.", "check_against_measurements": {"summary": "This method failed its check, against internal photoemission from one group on 12 channels and photoemission from seven groups on silicon. Between channels, a change in the insulator's conduction edge over the channel's valence edge was 0.68 eV off (root mean square), where 0.5 was allowed and predicting no change gives 0.70. A change of insulator was 0.69 eV off for electrons, against 0.64, and 0.87 for holes, against 0.92. Without silica, both were about twice as far off as predicting no change. Against internal photoemission, the conduction edges of insulators other than silica lay 0.5 eV too low on silicon, on average, and 0.5 eV too high on germanium. Barriers for holes were 0.7 eV too high on average, and Al₂O₃'s and HfO₂'s on silicon 0.9 to 2.3 eV too high. Nine of the alloy channels weren't compared, SiGe among them. The channel's gap, which the barrier for electrons subtracts, is unchecked, as are the density, the permittivity and the bonds.", "properties": {}}, "caveats": ["By our own rule, a cell is partly crystallised if its cations' strongest Bragg peak is over half a perfect crystal's. Glassy ones have 0.15 to 0.4 of it, and some lie between.", "The hybrid's gaps of these glasses can miss those of real films by about 2 eV either way. Silica's is 9.9 eV against a measured 8.9 (Afanas'ev and Stesmans, 2000)."], "quench_ps": 14.7, "partly_crystallised": false, "density_g_cm3": 5.339, "optical_permittivity_zz": 3.599, "gap_ev": {"r2scan": 1.972, "hse06": 3.031, "dielectric_dependent_pbe0": 4.039, "dielectric_dependent_pbe0_with_vibrations": 3.822}, "cations": {"Al": {"anions_around": 4.417, "median_bond_angstrom": 1.803}, "Sn": {"anions_around": 5.607, "median_bond_angstrom": 2.059}}, "largest_force_left_ev_angstrom": 0.021, "structure_from_learned_potential": {"lattice_angstrom": [[11.473, 0.0, 0.0], [0.0, 11.473, 0.0], [0.0, 0.0, 11.473]], "sites_fractional": [["Al", 0.8347, 0.4952, 0.4685], ["O", 0.4507, 0.5923, 0.9647], ["O", 0.993, 0.7239, 0.011], ["O", 0.4011, 0.7765, 0.7493], ["O", 0.4577, 0.6139, 0.2353], ["O", 0.4474, 0.8581, 0.9826], ["Al", 0.3529, 0.7776, 0.5857], ["Al", 0.8967, 0.5435, 0.1884], ["O", 0.3787, 0.084, 0.1721], ["Sn", 0.4169, 0.4598, 0.2999], ["O", 0.998, 0.8039, 0.354], ["O", 0.8018, 0.8444, 0.9801], ["Sn", 0.2034, 0.9321, 0.7732], ["Sn", 0.6811, 0.5415, 0.6754], ["O", 0.9322, 0.3821, 0.5005], ["O", 0.1213, 0.2688, 0.7939], ["O", 0.8203, 0.2664, 0.906], ["Sn", 0.1375, 0.6583, 0.9324], ["O", 0.0382, 0.4942, 0.9548], ["O", 0.3779, 0.8618, 0.1948], ["Sn", 0.6585, 0.2079, 0.9684], ["Al", 0.7258, 0.7888, 0.1974], ["O", 0.2952, 0.2793, 0.3123], ["O", 0.8218, 0.4972, 0.3144], ["Al", 0.4509, 0.8946, 0.8349], ["Sn", 0.2341, 0.5573, 0.4863], ["O", 0.5312, 0.264, 0.5431], ["O", 0.6298, 0.5016, 0.0937], ["O", 0.5899, 0.8007, 0.1345], ["O", 0.5094, 0.1009, 0.9824], ["O", 0.5828, 0.9233, 0.771], ["O", 0.6421, 0.0218, 0.2142], ["O", 0.3102, 0.629, 0.6307], ["O", 0.5303, 0.3298, 0.9381], ["Sn", 0.1275, 0.8611, 0.4726], ["Sn", 0.4267, 0.1945, 0.8537], ["O", 0.8192, 0.0765, 0.3617], ["O", 0.1898, 0.9976, 0.3668], ["O", 0.2142, 0.8114, 0.8909], ["Sn", 0.3941, 0.6001, 0.7873], ["Sn", 0.5109, 0.971, 0.1156], ["O", 0.0656, 0.583, 0.5049], ["Sn", 0.2421, 0.9715, 0.2], ["O", 0.3619, 0.3019, 0.7416], ["O", 0.573, 0.3856, 0.3287], ["O", 0.8773, 0.1206, 0.1463], ["Sn", 0.9, 0.2211, 0.4312], ["Al", 0.5058, 0.455, 0.024], ["O", 0.2458, 0.5198, 0.3113], ["O", 0.9265, 0.234, 0.71], ["Al", 0.0176, 0.1846, 0.1454], ["Sn", 0.4266, 0.7146, 0.1002], ["Sn", 0.6358, 0.8076, 0.5183], ["Sn", 0.3709, 0.3089, 0.5703], ["O", 0.4195, 0.3853, 0.1378], ["Sn", 0.7031, 0.4007, 0.207], ["O", 0.2421, 0.5301, 0.8557], ["O", 0.7302, 0.0473, 0.9835], ["Sn", 0.9943, 0.7684, 0.1789], ["Sn", 0.9911, 0.6287, 0.6514], ["Al", 0.8857, 0.7359, 0.894], ["O", 0.1634, 0.128, 0.157], ["Sn", 0.1622, 0.3687, 0.9331], ["O", 0.7187, 0.8012, 0.3569], ["O", 0.6733, 0.2425, 0.1355], ["O", 0.19, 0.3957, 0.1088], ["O", 0.6128, 0.1758, 0.7953], ["O", 0.4721, 0.8345, 0.5067], ["O", 0.7783, 0.9052, 0.5457], ["O", 0.0364, 0.252, 0.0043], ["O", 0.8532, 0.4338, 0.0918], ["O", 0.8353, 0.6074, 0.5771], ["O", 0.9878, 0.9824, 0.496], ["O", 0.8184, 0.0542, 0.747], ["O", 0.8321, 0.6805, 0.1748], ["O", 0.0264, 0.7986, 0.6073], ["Sn", 0.3038, 0.2476, 0.1413], ["O", 0.2393, 0.6457, 0.0826], ["O", 0.8052, 0.6038, 0.8655], ["Sn", 0.7519, 0.2325, 0.7096], ["Sn", 0.8597, 0.9131, 0.3851], ["O", 0.352, 0.019, 0.8138], ["O", 0.0263, 0.2282, 0.2996], ["O", 0.6934, 0.453, 0.5177], ["O", 0.9896, 0.47, 0.7309], ["O", 0.5243, 0.5027, 0.741], ["O", 0.7519, 0.2204, 0.5387], ["O", 0.2043, 0.395, 0.5684], ["O", 0.9717, 0.0184, 0.9595], ["O", 0.7539, 0.4067, 0.7559], ["O", 0.04, 0.5916, 0.207], ["O", 0.3927, 0.4656, 0.4744], ["Al", 0.6424, 0.3168, 0.4584], ["Sn", 0.9855, 0.1559, 0.8592], ["O", 0.7556, 0.2739, 0.3304], ["O", 0.6233, 0.6974, 0.6444], ["O", 0.1144, 0.8812, 0.1399], ["O", 0.0601, 0.0219, 0.7429], ["Sn", 0.1787, 0.1775, 0.3998], ["O", 0.2942, 0.2469, 0.965], ["Sn", 0.7288, 0.9367, 0.8467], ["Al", 0.7433, 0.1367, 0.2337], ["Sn", 0.8698, 0.4471, 0.902], ["Al", 0.8573, 0.9886, 0.0571], ["O", 0.2534, 0.7406, 0.4514], ["O", 0.2899, 0.1643, 0.528], ["O", 0.8421, 0.8249, 0.7659], ["O", 0.0523, 0.1964, 0.5223], ["Al", 0.1797, 0.5352, 0.1759], ["O", 0.2454, 0.8937, 0.6105], ["O", 0.0192, 0.6954, 0.8067], ["Sn", 0.053, 0.3368, 0.6366], ["Sn", 0.9225, 0.937, 0.6561], ["O", 0.8529, 0.8955, 0.1921]]}, "structure_after_r2scan": {"lattice_angstrom": [[11.525, -0.158, 0.048], [-0.158, 11.333, 0.126], [0.048, 0.126, 11.509]], "sites_fractional": [["Al", 0.8321, 0.4947, 0.4664], ["O", 0.4534, 0.5945, 0.9639], ["O", 0.9975, 0.7278, 0.0129], ["O", 0.3958, 0.7799, 0.7501], ["O", 0.4579, 0.6119, 0.2374], ["O", 0.4416, 0.8597, 0.987], ["Al", 0.3508, 0.7836, 0.586], ["Al", 0.8978, 0.5419, 0.1874], ["O", 0.3814, 0.0878, 0.1738], ["Sn", 0.4144, 0.4529, 0.2999], ["O", 0.9962, 0.8016, 0.3553], ["O", 0.8035, 0.8417, 0.9851], ["Sn", 0.2017, 0.9399, 0.7718], ["Sn", 0.6733, 0.5331, 0.6653], ["O", 0.9296, 0.3834, 0.4993], ["O", 0.1198, 0.2753, 0.7936], ["O", 0.8247, 0.2675, 0.9054], ["Sn", 0.1403, 0.6628, 0.9339], ["O", 0.0432, 0.4963, 0.9573], ["O", 0.38, 0.8612, 0.2008], ["Sn", 0.6604, 0.2075, 0.9669], ["Al", 0.7273, 0.7872, 0.1926], ["O", 0.2969, 0.2813, 0.3107], ["O", 0.8206, 0.4962, 0.3138], ["Al", 0.4462, 0.896, 0.839], ["Sn", 0.238, 0.5583, 0.4874], ["O", 0.5288, 0.2566, 0.5434], ["O", 0.6323, 0.5053, 0.0937], ["O", 0.5913, 0.8009, 0.1317], ["O", 0.5099, 0.0995, 0.9835], ["O", 0.5824, 0.9141, 0.7791], ["O", 0.6421, 0.0202, 0.2164], ["O", 0.3201, 0.6286, 0.6263], ["O", 0.5355, 0.3315, 0.9385], ["Sn", 0.1233, 0.8603, 0.4743], ["Sn", 0.4302, 0.1977, 0.8556], ["O", 0.8212, 0.0747, 0.3591], ["O", 0.1886, 0.9996, 0.3686], ["O", 0.2143, 0.8213, 0.8938], ["Sn", 0.3973, 0.6022, 0.7861], ["Sn", 0.5112, 0.971, 0.1187], ["O", 0.0717, 0.5792, 0.5208], ["Sn", 0.247, 0.9721, 0.2059], ["O", 0.363, 0.3005, 0.7408], ["O", 0.5698, 0.3778, 0.3258], ["O", 0.879, 0.1224, 0.1438], ["Sn", 0.8991, 0.2206, 0.4301], ["Al", 0.5104, 0.4578, 0.0218], ["O", 0.2444, 0.5195, 0.3143], ["O", 0.9258, 0.232, 0.7068], ["Al", 0.0204, 0.1871, 0.1464], ["Sn", 0.4257, 0.7135, 0.1018], ["Sn", 0.6293, 0.8109, 0.51], ["Sn", 0.371, 0.3057, 0.5706], ["O", 0.4224, 0.3857, 0.1357], ["Sn", 0.7012, 0.3996, 0.2056], ["O", 0.2439, 0.5345, 0.8553], ["O", 0.7303, 0.0457, 0.9835], ["Sn", 0.9951, 0.7698, 0.18], ["Sn", 0.9852, 0.6293, 0.6572], ["Al", 0.8905, 0.7373, 0.8984], ["O", 0.1638, 0.1281, 0.1592], ["Sn", 0.1656, 0.3723, 0.9332], ["O", 0.7167, 0.7991, 0.3532], ["O", 0.676, 0.2409, 0.1326], ["O", 0.1923, 0.3961, 0.1101], ["O", 0.6126, 0.1763, 0.7962], ["O", 0.4695, 0.8494, 0.5082], ["O", 0.776, 0.9015, 0.5436], ["O", 0.0392, 0.2526, 0.004], ["O", 0.8537, 0.4316, 0.0932], ["O", 0.8335, 0.6029, 0.5775], ["O", 0.9865, 0.9852, 0.4934], ["O", 0.8113, 0.0516, 0.7435], ["O", 0.8336, 0.6794, 0.1749], ["O", 0.0147, 0.7991, 0.6039], ["Sn", 0.3044, 0.2486, 0.1392], ["O", 0.243, 0.6466, 0.0828], ["O", 0.8115, 0.6026, 0.8728], ["Sn", 0.7517, 0.231, 0.706], ["Sn", 0.8605, 0.9102, 0.3841], ["O", 0.3538, 0.0232, 0.812], ["O", 0.027, 0.2304, 0.2988], ["O", 0.6902, 0.4472, 0.5116], ["O", 0.9841, 0.4675, 0.7365], ["O", 0.5226, 0.4994, 0.7462], ["O", 0.7501, 0.2147, 0.5364], ["O", 0.2058, 0.393, 0.5681], ["O", 0.9709, 0.0183, 0.9569], ["O", 0.7501, 0.405, 0.7518], ["O", 0.041, 0.5911, 0.2076], ["O", 0.3953, 0.4639, 0.4734], ["Al", 0.6397, 0.3084, 0.4543], ["Sn", 0.9861, 0.16, 0.8584], ["O", 0.7545, 0.2712, 0.3283], ["O", 0.6119, 0.6862, 0.6247], ["O", 0.1235, 0.8775, 0.144], ["O", 0.0572, 0.0242, 0.7413], ["Sn", 0.176, 0.1801, 0.4013], ["O", 0.2962, 0.2502, 0.9636], ["Sn", 0.728, 0.9308, 0.8513], ["Al", 0.7457, 0.1359, 0.2321], ["Sn", 0.8756, 0.447, 0.9025], ["Al", 0.8573, 0.99, 0.0567], ["O", 0.251, 0.7448, 0.4527], ["O", 0.2864, 0.1611, 0.5275], ["O", 0.8424, 0.8238, 0.7699], ["O", 0.0498, 0.2005, 0.5217], ["Al", 0.1798, 0.535, 0.1786], ["O", 0.2391, 0.8928, 0.6124], ["O", 0.0237, 0.6997, 0.8076], ["Sn", 0.0508, 0.3422, 0.6344], ["Sn", 0.9179, 0.9397, 0.6545], ["O", 0.8569, 0.8965, 0.1924]]}, "run_times": ["r²SCAN and HSE06 on the channel's crystal in our DFT code (8 atoms): 26 s on 16 vCPUs (Intel Xeon).", "melt, quench and vibrations of the glass with PET-MAD, 6 runs (114 atoms): 1,437 to 2,734 s each on 4 vCPUs (AMD EPYC, Intel Xeon).", "r²SCAN relaxation of the glass in our DFT code, 6 runs (114 atoms): 235 to 470 s each on 16 vCPUs (AMD EPYC, Intel Xeon).", "levels of the glass in our DFT code, once with HSE06 and twice with dielectric-dependent PBE0, 6 runs (114 atoms): 297 to 503 s each on 16 vCPUs (AMD EPYC, Intel Xeon).", "melt and quench of the insulator on the channel with PET-MAD, 10 runs (235 atoms): 622 to 3,189 s each on 16 vCPUs (AMD EPYC, Intel Xeon).", "r²SCAN relaxation of the stack in our DFT code, 10 runs (235 atoms): 167 to 335 s each on 16 vCPUs (AMD EPYC, Intel Xeon)."]}